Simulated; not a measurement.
{"formula": "CoBO3", "space_group": "R-3c", "property": "point defect", "of": {"defect": "Al on B's site"}, "method": {"name": "HSE06 supercell at one k-point, with the atoms held where r²SCAN left them after a search in PBEsol, and corrected for its size", "program": "VASP 6.6.1, with our DFT code for the band gap and the permittivities, and pydefect 0.10.1 for the correction"}, "notes": ["HSE06 may make the gap of a non-magnetic compound of Co far too wide, as it does pyrite's by over 1 eV, so levels may lie nearer one edge or both than is given.", "The remaining notes are on the crystal's structure and ground state.", "The gap in r²SCAN is typically 20 to 30% too narrow, by our tests."], "caution": "Some of these results are doubtful; see the notes after them.", "values": {"host_band_gap_eV": 3.27, "stable_charges": [1, 0, -1], "transition_levels": [{"charges": "+1/0", "above_valence_band_eV": 0.4, "below_conduction_band_eV": 2.87}, {"charges": "0/-1", "above_valence_band_eV": 1.43, "below_conduction_band_eV": 1.83}]}, "structure": {"cell": {"a": 4.448, "c": 13.652}, "sites": [["Co", "6b", 0, 0, 0], ["B", "6a", 0, 0, 0.25], ["O", "18e", 0.3086, 0, 0.25]], "relaxed_in": "r²SCAN", "starting_structure": "a calculated one from the Open Quantum Materials Database"}, "ground_state": {"method": "r²SCAN", "program": "our DFT code", "energy_above_hull_meV_per_atom": 42, "magnetic_order": "none"}, "notes_on_the_results": {"notes": ["Charges from +4 to −2 were calculated, in a supercell of 110 atoms whose images lie 9.5 Å apart. There, at one mean-value k-point, away from Γ, VASP relaxed 22 defect structures with PBEsol, and then, with r²SCAN, the best at each charge that the defect held. A relaxation stops, often at its first step in the second functional, once it is predicted to gain under 4 meV more in the first or 8 meV in the second, and that gain is counted. One that runs out of steps may have up to 50 meV left. The size correction (after Kumagai and Oba) uses a static permittivity of 8.8.", "VASP then ran HSE06 on five of the defect's structures and on the perfect cell, with the atoms held. Those are the states that were stable in r²SCAN or might become so, and the hybrid hasn't tested any other charge. The valence-band top is the perfect cell's highest level, moved by r²SCAN's step from its k-point to the true top, and the gap of 3.3 eV is HSE06's by our DFT code.", "As the Fermi level rises through the gap, the defect's charge goes from +1 to 0, then −1. (+1/0) lies 0.40 eV above the valence-band top and 2.87 eV below the conduction-band bottom. (0/−1) lies 1.43 eV above the valence-band top and 1.83 eV below the conduction-band bottom.", "Counting from the valence-band top, the study from r²SCAN's energies, in the same gap, has (+1/0) at 1.35 eV; (0/−1) at 2.05 eV.", "At a charge of 0, it has 6 O at 1.74 to 2.01 Å, where B had 3 O at 1.37 Å, and lies 0.8 Å off the site. At a charge of −1, with three unpaired electrons and 90% of the atoms' spin on one Co, it has 6 O at 1.75 to 1.97 Å, where B had 3 O at 1.37 Å, and lies 0.8 Å off the site. At a charge of +1, with one unpaired electron and 50% of the atoms' spin on one O, it has 6 O at 1.74 to 2.00 Å, where B had 3 O at 1.37 Å, and lies 0.8 Å off the site.", "At a charge of +2, HSE06 leaves a force of 1.9 eV/Å, net of any in the perfect cell, on an atom of a localised state that misses being stable by 0.25 eV, so that state might gain up to some tenths of an eV by relaxing.", "Each charge's spin was chosen at a k-point that splits degenerate levels, and in PBEsol unless another came close there, so a higher one may be the true one. An electron that might trap itself beside it wasn't sought. Only the nearest neighbours are listed, so longer bonds may be left out. The host's Co may turn high-spin beside a defect, which wasn't sought, so lower states may have been missed."], "on_the_method": {"known_error": "This sort of defect wasn't checked systematically, but donors' levels deeper than 0.1 eV were 0.3 eV from measured ones on average, and anion vacancies' 0.5 eV."}}, "run_times": {"this_property": ["Our DFT code, r²SCAN single point (10 atoms, 100 k-points): 5 s on 4 vCPUs (Intel Xeon).", "Our DFT code, HSE06 single point with band energies (10 atoms, 200 k-points, bands at 2 k-points): 50 s on 16 vCPUs (Intel Xeon).", "Our DFT code, r²SCAN single point with band energies (10 atoms, 245 k-points, bands at 4 k-points): 5 s on 4 vCPUs (Intel Xeon).", "Our DFT code, r²SCAN DFPT Γ-point phonons, permittivity and Born charges with their ground state (10 atoms, 320 k-points, further k-points of its own for the field's response): 26 s on 16 vCPUs (Intel Xeon).", "pydefect, finite-size charge corrections, 32 runs: 2 to 5 s each on 4 vCPUs, summing to 86 s.", "Its runs, timed or not, include those on the perfect crystal, and the semilocal search for the defect's structures."]}}